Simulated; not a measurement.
{"formula": "MgZn3O4", "space_group": "Pmn2_1", "property": "core-level binding energy in X-ray photoemission", "of": {"line": "O 1s"}, "method": {"name": "HSE06 without the valence electrons' spin–orbit coupling, with a core electron taken out of one atom in a supercell of 64 atoms, and the valence electrons relaxed (ΔSCF)", "program": "dft", "known_error": "In our tests without moments, this calculation in HSE06 missed 25 measured lines of B to Ti by 0.45 eV on average, mostly on the low side."}, "notes": ["The hole leaves the supercell charged. The DFT code adds 0.60 eV for its periodic images, with the electrons' permittivity of 3.7 to 3.8 that it gives in r²SCAN.", "Counted from the valence band's top, an energy tells as much of that top as of the atom's charge, and a spectrum that is counted from the Fermi level would lie higher.", "The sites of O are numbered as the structure lists them, and a value without a site is the mean over its atoms.", "The energies are the calculation's own, with no measured line to set their scale. In the supercell, the DFT code's search for a lower state of the electrons was off. Satellites, vibrations and surfaces are left out.", "The remaining notes are on the crystal's structure and ground state.", "The gap of an oxide of Zn, Cd, In or tetravalent Sn in r²SCAN is often half the real one."], "structure": {"cell": {"a": 6.486, "b": 5.617, "c": 5.187}, "sites": [["Mg", "2a", 0, 0.1659, 0], ["Zn", "2a", 0, 0.8307, 0.4997], ["Zn", "4b", 0.2499, 0.3342, 0.5], ["O", "2a", 0, 0.1657, 0.6195], ["O", "2a", 0, 0.8339, 0.1175], ["O", "4b", 0.2487, 0.3326, 0.1178]], "relaxed_in": "r²SCAN", "starting_structure": "a calculated one from the Alexandria database"}, "values": {"binding_energy_from_the_valence_band_top_eV": 527.03, "binding_energy_from_the_valence_band_top_by_site_eV": {"O1": 527.03, "O2": 527.02, "O3": 527.04}, "counted_from": "the valence band's top"}, "ground_state": {"method": "r²SCAN", "program": "dft", "energy_above_hull_meV_per_atom": 24, "magnetic_order": "none"}, "notes_on_the_results": {"notes": ["The same calculation in plain r²SCAN gives a mean of 528.65 eV. Part of that difference is the core's own, and alike in all of the element's crystals."]}, "run_times": {"this_property": ["HSE06 single point (16 atoms, 32 k-points): 23 s on 16 vCPUs (AMD EPYC).", "r²SCAN DFPT permittivity and Born charges with their ground state (16 atoms, 96 k-points, further k-points of its own for the field's response): 46 s on 16 vCPUs (AMD EPYC).", "pydefect, image-charge correction: 2 s on 4 vCPUs (AMD EPYC).", "HSE06 ΔSCF core-level binding energy from a ground state and a spin-polarised core-hole run, 3 runs (64 atoms, 2×2×2 k-mesh): 15 to 30 min each on 32 vCPUs (AMD EPYC), summing to 61 min.", "r²SCAN single point (16 atoms, 32 k-points): 8 s on 4 vCPUs (AMD EPYC).", "r²SCAN ΔSCF core-level binding energy from a ground state and a spin-polarised core-hole run, 3 runs (64 atoms, 2×2×2 k-mesh): 54 to 75 s each on 16 vCPUs (AMD EPYC), summing to 3.1 min.", "Together these used 34 vCPU-hours."]}}